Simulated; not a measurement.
{"formula": "Y5Ir2In", "space_group": "I4/mcm", "property": "Bader charges", "method": {"name": "r²SCAN, with Bader's analysis of the density", "program": "our DFT code", "known_error": "In our tests on over 100 crystals, our DFT code's and VASP's mean charges of an element differed by 0.01 e in the median, and by about 0.3 e at most, in perchlorates, where our DFT code's match a calculation with all the electrons."}, "notes": ["Sites are numbered by element in the order of the structure's list, and are given only where an element's atoms differ by 0.05 e or more.", "A Bader charge is not an oxidation state: in a salt it's usually smaller, and in an alloy it also counts how the atoms share the space.", "Our own script averages the atoms' charges, and gives any maximum of the density on a bond between two like atoms of a non-metal or metalloid to those atoms.", "Electrons between the atoms, as in an electride, count as an atom's unless the density has a maximum there.", "The values leave out spin–orbit coupling."], "caution": "The crystal's structure or ground state is in some doubt; see the notes after the results.", "values": {"mean_charges_e": {"Y": 1.46, "Ir": -2.52, "In": -2.23}, "charges_of_unlike_sites_e": {"Y1": 1.51, "Y2": 1.45}, "mean_basin_volumes_Å3": {"Y": 18.6, "Ir": 33.7, "In": 44.7}, "electrons_outside_the_atoms_per_formula_unit": 0.04}, "structure": {"cell": {"a": 7.781, "c": 13.573}, "sites": [["Y", "4c", 0, 0, 0], ["Y", "16l", 0.1586, 0.6586, 0.1332], ["Ir", "8h", 0.3589, 0.8589, 0], ["In", "4a", 0, 0, 0.25]], "relaxed_in": "r²SCAN", "starting_structure": "a calculated one from the Alexandria database"}, "ground_state": {"method": "r²SCAN", "program": "our DFT code", "energy_above_hull_meV_per_atom": 9, "magnetic_order": "ferromagnetic", "kind_of_order_is_decided_in_this_method": false}, "notes_on_the_results": {"notes": ["The density has maxima away from the nuclei, whose 0.04 electrons per formula unit belong to no atom.", "The remaining notes are on the crystal's structure and ground state.", "The magnetic order is undecided, since the lowest states are too close to rank with confidence. DFT often gives a metal weak moments that the real one lacks, so this one's may not be real."]}, "run_times": {"this_property": ["Our DFT code, r²SCAN single point with Bader charges (16 atoms, 245 k-points, spin-polarised): 99 s on 16 vCPUs (AMD EPYC)."]}}